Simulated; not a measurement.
{"formula": "CaFe2Ga", "space_group": "Pmma", "property": "magnetic ground state among collinear orders", "method": {"name": "r²SCAN", "program": "dft", "known_error": "On metals of V to Ni other than oxides and halides in our tests, it told rightly whether a magnet has a net moment or is an antiferromagnet in 82 of 96, made strong magnets' net moments 14% too large on average, and gave moments to 13 of 22 that have no magnetic order. Its competing phases and elements may have used any of our builds. Put on one zero, their energies agreed within 0.13 meV per atom in nine of ten, but about one magnetic run in fifty ended in another state."}, "notes": ["The moments are spins alone, and a site's is that within a sphere whose radius is about 0.4 of its atom's shortest bond.", "A label such as Fe1 counts that element's sites, in the structure's order.", "Moments that are too large can reverse the polarisation's sign, as they do in iron.", "r²SCAN puts the magnetic metals Cr, Fe and Co too low in energy beside many of their compounds, so one that has been made can seem unstable, most of all where that element is among its competing phases.", "In our tests r²SCAN made most magnetic metals' net moments too large, a few by over half. A weak moment can be several times too large, and even a large one may not be real."], "caution": "Some of these results are doubtful; see the notes after them.", "values": {"magnetic_order": "ferromagnetic", "kind_of_order_is_decided_in_this_method": true, "net_moment_μB_per_formula_unit": 4.61, "magnetisation_T": 0.75, "site_moments_μB": {"Ca": -0.09, "Fe1": 2.65, "Fe2": 2.61, "Ga": -0.09}, "spin_polarisation_at_fermi_level_percent": -27, "list_of_orders": [{"order": "parallel spins", "energy_meV_per_magnetic_atom": 0}, {"order": "spins opposed in none of the Fe1–Fe2 pairs at 2.44 Å, none of the Fe1–Fe1 pairs at 2.55 Å and all of the Fe2–Fe2 pairs at 6.29 Å", "energy_meV_per_magnetic_atom": 10.9}, {"order": "spins opposed in 1/4 of the Fe1–Fe2 pairs at 2.44 Å, half of the Fe1–Fe1 pairs at 2.55 Å and half of the Fe2–Fe2 pairs at 6.29 Å", "energy_meV_per_magnetic_atom": 119}, {"order": "spins opposed in all of the Fe1–Fe2 pairs at 2.44 Å, none of the Fe1–Fe1 pairs at 2.55 Å and all of the Fe2–Fe2 pairs at 6.29 Å", "energy_meV_per_magnetic_atom": 365}]}, "structure": {"cell": {"a": 5.15, "b": 3.928, "c": 7.098}, "sites": [["Ca", "2e", 0.25, 0, 0.3268], ["Fe", "2b", 0, 0.5, 0], ["Fe", "2e", 0.25, 0, 0.9079], ["Ga", "2f", 0.25, 0.5, 0.6886]], "relaxed_in": "r²SCAN", "starting_structure": "a calculated one from the Alexandria database"}, "ground_state": {"method": "r²SCAN", "program": "dft", "energy_above_hull_meV_per_atom": 139}, "notes_on_the_results": {"notes": ["By their coarse meshes of k-points, the list's energies can be several meV off.", "The polarisation is averaged over about 0.1 eV, and is negative since it favours the minority spin.", "This is the lowest state found from 20 collinear starts. The list's distances and energies, per Fe, are from rougher runs with fewer k-points, on the structure relaxed from parallel spins. With the two compared states relaxed and with the full k-points, the best other state lies 8.4 meV per Fe higher. The list leaves out further states, from +182 up."]}}